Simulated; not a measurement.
{"formula": "Ca3Ti2O7", "space_group": "I4/mmm", "property": "phonon spectrum", "method": {"name": "harmonic phonons by finite displacements in r²SCAN", "program": "Our DFT code for the forces and phonopy 4.13 for the interpolation, with our own scripts for the force constants and sums", "known_error": "In our tests of r²SCAN, 11 of 136 crystals with a measured structure had an imaginary mode, and in 7 crystals whose lowest mode was at 20i to 73i cm⁻¹, VASP's lay within 9 cm⁻¹ of it."}, "notes": ["The force constants are from frozen waves at 4 distinct wavevectors, on a superlattice that is at least 7 Å across.", "The LO–TO splitting is from Born charges and ε∞ found by perturbation theory in our DFT code with r²SCAN.", "The optical frequencies at Γ are without the shift of the longitudinal modes.", "The zone's boundary is listed only where a wave doubles the cell.", "The dispersion's lines are in the reciprocal axes of the conventional cell, and run from Γ up to the wave that doubles the primitive cell. A point with * is interpolated, which is least sure for the lowest branches, and can make a real mode imaginary. At ζ = 0 the longitudinal modes have their shift for that direction. On a superlattice under 10 Å across, a low mode with * can be off by half or more, as one was in our test of HfVGe.", "A negative frequency is an imaginary one.", "Wavevectors q are in the reciprocal axes of the conventional cell.", "The remaining notes are on the crystal's structure and ground state.", "The gap in r²SCAN is typically 20 to 30% too narrow, by our tests."], "caution": "Some of these results are doubtful; see the notes after them.", "values": {"has_imaginary_modes": true, "most_imaginary_frequency_cm-1": -169, "most_imaginary_at": "q = (1/2, 1/2, 0)", "highest_frequency_cm-1": 887, "optical_frequencies_at_gamma_cm-1": [-76, -76, 74, 74, 76, 76, 134, 134, 171, 186, 186, 200, 200, 218, 218, 233, 244, 247, 262, 262, 265, 268, 268, 281, 315, 501, 544, 594, 594, 605, 605, 680, 757], "highest_longitudinal_frequency_at_gamma_cm-1": 826, "frequencies_at_zone_boundary_cm-1": {"q = (1/2, 1/2, 0)": [-169, -168, -163, -139, -92, 51, 54, 63, 121, 137, 152, 164, 181, 221, 227, 233, 271, 283, 367, 369, 384, 427, 437, 455, 464, 484, 490, 505, 510, 513, 544, 548, 589, 600, 877, 887], "q = (1/2, 0, 1/2)": [-132, 60, 77, 94, 100, 111, 118, 128, 141, 164, 167, 192, 193, 214, 214, 222, 247, 269, 273, 275, 277, 311, 313, 361, 387, 442, 452, 519, 527, 555, 569, 580, 581, 584, 831, 841], "q = (0, 0, 1)": [-70, -70, 53, 53, 71, 71, 96, 96, 117, 117, 137, 154, 179, 190, 190, 200, 200, 216, 216, 231, 231, 243, 266, 289, 290, 290, 290, 470, 505, 594, 594, 605, 605, 671, 754, 787]}, "dispersion_cm-1": {"(ζ, 0, 0)": {"ζ = 0": [-76, 0, 0, 0, 56, 74, 74, 76, 134, 134, 154, 171, 186, 197, 200, 200, 218, 233, 244, 247, 262, 262, 265, 267, 268, 281, 315, 454, 501, 544, 594, 594, 605, 680, 757, 826], "ζ = 1/2*": [-132, 61, 79, 83, 103, 112, 122, 127, 140, 167, 176, 186, 192, 201, 214, 231, 238, 269, 271, 273, 296, 311, 313, 345, 396, 441, 452, 512, 538, 549, 569, 581, 581, 584, 831, 841], "ζ = 1": [-70, -70, 53, 53, 71, 71, 96, 96, 117, 117, 137, 154, 179, 190, 190, 200, 200, 216, 216, 231, 231, 243, 266, 289, 290, 290, 290, 470, 505, 594, 594, 605, 605, 671, 754, 787]}, "(ζ, ζ, 0)": {"ζ = 0": [-76, 0, 0, 0, 56, 74, 74, 76, 134, 134, 154, 171, 186, 197, 200, 200, 218, 233, 244, 247, 262, 262, 265, 267, 268, 281, 315, 454, 501, 544, 594, 594, 605, 680, 757, 826], "ζ = 1/4*": [-29, -20, 65, 79, 82, 87, 117, 119, 132, 135, 138, 145, 171, 174, 197, 204, 281, 283, 314, 327, 331, 332, 338, 359, 372, 389, 429, 473, 507, 531, 563, 588, 597, 601, 841, 848], "ζ = 1/2": [-169, -168, -163, -139, -92, 51, 54, 63, 121, 137, 152, 164, 181, 221, 227, 233, 271, 283, 367, 369, 384, 427, 437, 455, 464, 484, 490, 505, 510, 513, 544, 548, 589, 600, 877, 887]}, "(0, 0, ζ)": {"ζ = 0": [-76, -76, 0, 0, 0, 74, 74, 76, 76, 134, 134, 186, 186, 191, 200, 200, 218, 218, 233, 244, 262, 262, 265, 268, 268, 269, 281, 473, 501, 594, 594, 605, 605, 680, 743, 792], "ζ = 1/2*": [-73, -73, 39, 39, 69, 69, 76, 85, 85, 129, 129, 184, 188, 188, 200, 200, 203, 218, 218, 242, 242, 244, 265, 283, 283, 283, 285, 471, 503, 594, 594, 605, 605, 675, 749, 790], "ζ = 1": [-70, -70, 53, 53, 71, 71, 96, 96, 117, 117, 137, 154, 179, 190, 190, 200, 200, 216, 216, 231, 231, 243, 266, 289, 290, 290, 290, 470, 505, 594, 594, 605, 605, 671, 754, 787]}}, "density_of_states": {"bin_width_cm-1": 50, "percent_of_modes": [2, 9, 12, 10, 10, 8, 6, 6, 4, 4, 5, 10, 1, 0, 0, 0, 3, 2], "percent_imaginary": 5.0}, "mean_frequency_cm-1": null, "zero_point_energy_meV_per_atom": null, "vibrational_entropy_J_per_K_mol_atoms": null, "isochoric_heat_capacity_J_per_K_mol_atoms": null}, "structure": {"cell": {"a": 3.842, "c": 19.48}, "sites": [["Ca", "2a", 0, 0, 0], ["Ca", "4e", 0, 0, 0.1851], ["Ti", "4e", 0, 0, 0.3993], ["O", "2b", 0, 0, 0.5], ["O", "4e", 0, 0, 0.3003], ["O", "8g", 0, 0.5, 0.0987]], "relaxed_in": "r²SCAN", "starting_structure": "a guess, made by putting other elements into another crystal's structure, and relaxing or resizing it with learned potentials"}, "ground_state": {"method": "r²SCAN", "program": "our DFT code", "energy_above_hull_meV_per_atom": 47, "magnetic_order": "none"}, "notes_on_the_results": {"notes": ["There are imaginary modes at 4 of the 4 wavevectors that were calculated. The lowest calculated mode is 169i cm⁻¹ at q = (1/2, 1/2, 0). It has 94% of its kinetic energy on O. O moves furthest. So the crystal would distort at 0 K, unless zero-point motion prevents it. Heat can make such a structure stable, which harmonic phonons can't show.", "The sums over the modes don't count as values, since they need every mode to be real. With every imaginary mode, which is 5.0% of all, taken as a real one of the same size, the sums over the zone give a mean frequency of 314 cm⁻¹, a zero-point energy of 58.4 meV per atom, and at 298 K an entropy of 24.3 and a heat capacity of 20.0 J/(K·mol of atoms). The lowest gap in the spectrum runs from 680 to 743 cm⁻¹.", "The remaining notes are on the crystal's structure and ground state.", "Another structure of this formula, one from the Materials Project in space group Cmc2_1, lies 36 meV per atom below the crystal."]}, "run_times": {"this_property": ["Our DFT code, r²SCAN single point (12 atoms, 200 k-points): 12 s on 4 vCPUs (AMD EPYC).", "Our DFT code, r²SCAN single point, 37 runs: from 7 s (12 atoms, 200 k-points) to 26 s (24 atoms, 100 k-points) on 16 vCPUs (AMD EPYC), summing to 9.5 min.", "Our DFT code, r²SCAN DFPT permittivity and Born charges with their ground state (12 atoms, 100 k-points, further k-points of its own for the field's response): 13 s on 16 vCPUs (AMD EPYC).", "phonopy, phonon spectrum and thermal properties from given force constants (12 atoms): 4 s on 4 vCPUs (AMD EPYC).", "phonopy, phonon density of states from given force constants (12 atoms): 3 s on 4 vCPUs (AMD EPYC).", "phonopy, phonon dispersion from given force constants (12 atoms): 2 s on 4 vCPUs (AMD EPYC).", "Together these used 2.6 vCPU-hours."]}}